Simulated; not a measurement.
{"fragment": "SiF2I2", "formula": "SiF2I2", "face": "C49-TiSi₂(021)", "about": "Part of a network of reactions for the thermal atomic layer deposition of TiSi2 on itself. The slab was cut from the crystal at rev-vdW-DF2's lattice (a = 3.537, b = 13.585, c = 3.572 Å), and is 8.6 Å thick, with its lowest 56% of atoms held and Si outermost. In rev-vdW-DF2 it had the lowest surface energy, by only 0.1%, of 34 endings of 9 low-index faces that aren't polar, each in its smallest cell, at chemical potentials midway between those of the film's equilibria with its two neighbouring solids. In rev-vdW-DF2's tests of this slab with Cl, CO and an adatom, a finer k-mesh than the energies' moved an energy of adsorption by up to 0.010 eV (0.7%), a wider cell (where the site was the same) by 0.01 eV (0.8%), and more held layers by 0.04 eV (3.3%), where the percentages are of those energies' mean size. By rev-vdW-DF2's static energies this ending would take up more Si even at the film's Si-poor limit, so a lone fragment here binds to a face that would probably be partly covered. The solid TiSi2 of a cycle's reactions is the usual form, against which this one's static energy is -0.015 eV an atom in rev-vdW-DF2. The film is taken to be this form of the crystal, though it may grow in another, or be amorphous.", "method": "Plane-wave PAW DFT. rev-vdW-DF2 made the structures and vibrations, from starts that learned potentials proposed, and r²SCAN+rVV10, optB88-vdW and RPBE are single points on those structures. optB88-vdW is close kin to rev-vdW-DF2, so their agreement shows little, and RPBE has no dispersion, so it binds large fragments too weakly. A star marks what is adsorbed. Each fragment is alone in its cell on a clean face, where a film that grows is crowded and rough. Energies are electronic, with no zero-point energy unless they say so. The slab is Ti30Si60, with its lowest 50 atoms held, in a cell of 1.36 nm² by 27.5 Å, with a dipole correction. Its k-mesh is 2×2 shifted for structures and 3×3 for energies, which are extrapolated from a Gaussian smearing of 0.2 eV. Each energy had a search for lower electronic states. rev-vdW-DF2's also tested for a magnet, and the other methods have spin only where it found one. Free molecules and solids were relaxed in rev-vdW-DF2 too, in cells and meshes of their own, and each method has one cutoff for them and the slab. Atoms count as bonded within 1.22 times the sum of their covalent radii plus 0.1 Å, and hollows of different stacking aren't told apart. Wavenumbers are with the slab held still, so by the reduced mass the stretch of a bond to one of its atoms is too low, by up to about half where that atom is much the lighter.", "search": "The learned potential PET-MAD relaxed 112 starts, which were made by bringing the free molecule down onto the face, so a form that lies behind a barrier isn't among them. It then tried 96 changes to the lowest. Another learned potential relaxed 144 more starts. DFT relaxed 5 of the proposed structures.", "known_errors": ["Against 9 binding energies of H, O and small molecules on Ru, Rh and Ir, derived from measurements, the mean absolute error was 0.33 eV (29% of the mean size) in rev-vdW-DF2, 0.49 (43%) in r²SCAN+rVV10, 0.33 (29%) in optB88-vdW and 0.29 (25%) in RPBE. In rev-vdW-DF2, all of them were too strong. RPBE's error is mostly that of NH₃ and two alkanes, which it binds too weakly or not at all. In rev-vdW-DF2, 7 differences between them of over 0.2 eV (0.61 on average) were 25% off, and 100% had the right sign. So rev-vdW-DF2 missed our pass mark (0.2 eV and 25%, with differences under 50% off and 85% right in sign). Trends between faces are barely tested. No measured case had a halogen, a precursor or a large ligand, or was on Mo or a compound.", "A random 75 early fragments were searched again, about three times as hard and from another seed. In rev-vdW-DF2 that found a state over 0.1 eV lower (3% of a mean formation energy) in 6 of them, by at most 0.8 eV. The larger ones among them had had about 50 to 65 starts on PET-MAD, where later ones have 112."], "adsorption_energy_eV": {"reaction": "SiF2I2(g) → SiF2I2*", "rev-vdW-DF2": -0.44, "r²SCAN+rVV10": -0.45, "optB88-vdW": -0.55, "RPBE": 0.22, "range": "0.77 eV, 186% of their mean size (0.11 eV without RPBE)", "signs": "differ, but only by RPBE's"}, "formation_energy_eV": {"reaction": "2 HF(g) + SiH4(g) + 2 HI(g) → SiF2I2* + 4 H2(g)", "rev-vdW-DF2": -4.2, "r²SCAN+rVV10": -4.44, "optB88-vdW": -4.45, "RPBE": -3.14, "range": "1.31 eV, 32% of their mean size (0.25 eV without RPBE)", "signs": "agree"}, "desorption": {"about": "Whole, by detailed balance with an ideal gas, assuming that every collision sticks with no barrier, on 15 sites a nm². It may react sooner. The adsorbate's atoms vibrate harmonically on a rigid slab, with imaginary modes and those under 50 cm⁻¹ raised to that, which understates the entropy of what is loosely bound.", "°C": [200, 300, 400], "rev-vdW-DF2_zero_point_change_on_adsorbing_eV": 0.02, "free_energy_of_adsorption_at_10_Pa_eV": {"r²SCAN+rVV10": [0.86, 1.12, 1.38], "optB88-vdW": [0.77, 1.03, 1.28]}, "log10_rate_constant_per_s": {"r²SCAN+rVV10": [12.9, 13.5, 13.9], "optB88-vdW": [11.8, 12.7, 13.2], "range": [1.1, 0.8, 0.7]}, "unbound_at_this_structure_or_too_weakly_bound_for_a_rate_in": ["rev-vdW-DF2", "RPBE"]}, "in_rev-vdW-DF2": {"bonded": "no bond to the slab", "bonds_to_the_slab_Å": "none, and the nearest contact is 3.56 Å", "own_bonds_Å": {"F1–Si2": 1.59, "Si2–F3": 1.59, "Si2–I4": 2.43, "Si2–I5": 2.43}, "bader_charge_e": -0.02, "bader_charges_e": {"F1": -0.84, "Si2": 2.62, "F3": -0.85, "I4": -0.47, "I5": -0.47}, "work_function_eV": {"clean": 4.95, "with_it": 5.03}, "largest_move_of_a_slab_atom_Å": 0.02, "wavenumbers_cm-1": "7 10 12 21 21 26 79 155 185 202 210 353 440 834 914", "structure_Å": "F1 0.00 0.00 5.57; Si2 -0.02 -0.02 3.98; F3 -1.03 -1.18 3.55; I4 2.20 -0.56 3.15; I5 -0.86 2.10 3.15"}, "run_times": ["a search for a fragment's poses with the learned potential PET-MAD (95 atoms): 759 s on 16 vCPUs (Intel Xeon).", "relaxations with a learned potential, and not DFT (95 atoms): 22 s on one shared H100.", "rev-vdW-DF2 relaxation of a slab, 6 runs (90 to 95 atoms): 52 to 223 s each on 16 vCPUs (AMD EPYC, Intel Xeon).", "rev-vdW-DF2 single point on a slab, with a search for lower electronic states, 3 runs (90 to 95 atoms): 22 to 402 s each on 16 vCPUs (AMD EPYC, Intel Xeon).", "r²SCAN+rVV10 single point on a slab, with a search for lower electronic states, 2 runs (90 to 95 atoms): 124 to 266 s each on 16 vCPUs (AMD EPYC).", "optB88-vdW single point on a slab, with a search for lower electronic states, 2 runs (90 to 95 atoms): 56 to 68 s each on 16 vCPUs (AMD EPYC, Intel Xeon).", "RPBE single point on a slab, with a search for lower electronic states, 2 runs (90 to 95 atoms): 38 to 47 s each on 16 vCPUs (AMD EPYC).", "rev-vdW-DF2 force constants of an adsorbate by finite differences in the DFT code (95 atoms): 457 s on 16 vCPUs (AMD EPYC)."]}